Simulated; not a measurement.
{"formula": "CaIr3Si7", "space_group": "R-3c", "property": "dilute substitutional solute", "of": {"solute": "Sc"}, "method": {"name": "r²SCAN supercell, relaxed in a fixed cell and corrected for its strain", "program": "dft", "known_error": "In pure non-magnetic metals, plain r²SCAN missed 22 measured heats of solution by 0.13 eV on average and up to 0.5, 32 changes of volume by 0.6 Å³ and up to 3.8, with transition metals' the worst, and 18 bindings with a vacancy by 0.07 eV and up to 0.2, and all three heats at saturation were 0.3 to 0.7 eV too high; no compound was checked."}, "notes": ["One atom of Sc took the place of one of Ca or Si or Ir in a supercell of 88 atoms that repeats every 11.0 Å, and the atoms were relaxed in the fixed cell. Each of four unlike sites was calculated.", "An element's sites are numbered in the order in which the structure lists them.", "The values leave out spin–orbit coupling."], "caution": "Some of these results are doubtful; see the notes after them.", "values": {"replaces": "Ca", "heat_of_solution_from_its_element_eV": -2.79, "chemical_potential_of_the_replaced_atom_for_that_heat_from_its_element_eV": -2.0, "heat_of_solution_at_saturation_eV": -0.26, "change_of_volume_Å3_per_solute_atom": -4.3}, "structure": {"cell": {"a": 7.601, "c": 20.002}, "sites": [["Ca", "6b", 0, 0, 0], ["Ir", "18e", 0.3206, 0, 0.25], ["Si", "6a", 0, 0, 0.25], ["Si", "36f", 0.0129, 0.2016, 0.1372]], "relaxed_in": "r²SCAN", "starting_structure": "a calculated one from the Materials Project"}, "ground_state": {"method": "r²SCAN", "program": "dft", "energy_above_hull_meV_per_atom": 0, "magnetic_order": "none"}, "notes_on_the_results": {"notes": ["Its heat of solution on Ca is −2.79 eV, counted from hcp Sc (space group P6_3/mmc, ferromagnetic in r²SCAN, unlike the real metal; the moments lower that metal by about 40 meV per Sc atom), so dissolving it gives off heat. That is for the growth of the host that favours the solute most, with a chemical potential, counted from the element at 0 K, of −2.00 eV for Ca, in equilibrium with elemental Si and solid Ir₃Si₅ from the Materials Project. The heat would be −0.38 eV on Si2, 0.51 eV on Si1 and 1.67 eV on Ir, in the growth that favours each. So those differences needn't be site preferences. The Sc prefers the site of Ca to that of Si2 by 2.54 eV where the host is grown poorest in Ca, the site of Ca to that of Si2 by 2.15 eV where it is poorest in Si, and the site of Ca to that of Si2 by 1.87 eV where it is poorest in Ir. At saturation the heat on Ca is −0.26 eV, with chemical potentials, counted from the elements at 0 K, of −1.83 eV for Sc and −1.30 eV for Ca, in equilibrium with solid ScIr₃Si₇ from the Materials Project. With little or no cost even then, it may dissolve far beyond the dilute limit, or form a compound that isn't listed.", "With the Sc on Ca, relaxing moves the nearest atoms: 6 Ir by 0.05 Å inwards; 12 Si by under 0.01 Å. The Sc stays on the site, and as nearest neighbours has 6 Ir at 3.03 Å and 12 Si at 3.12 to 3.19 Å. By the cell's stress and the host's bulk modulus, each atom of Sc would shrink the crystal by 4.3 Å³, or 28% of a mean atom's volume. The Sc has next to no moment.", "On Si2 the Sc would change the volume by +8.2 Å³, and has 3 Ir at 2.54 to 2.67 Å and 6 Si at 2.67 to 3.01 Å. On Si1 it would change the volume by +9.9 Å³, and has 3 Ir at 2.59 Å and 6 Si at 2.74 Å. On Ir it would change the volume by +12.2 Å³, ends 0.86 Å off the site, and has 7 Si at 2.51 to 2.89 Å and 1 Ca at 2.86 Å.", "No site between the atoms was calculated. Each cell was relaxed again after the Sc had been pushed 0.3 Å off its place, so that no symmetry could hold it. That lowered the cell's energy by 0.14 eV for the lone Sc on Ir, and the results above are for that form. A lower form may still have been missed. Zero-point motion and the entropy of vibrations are left out."]}, "run_times": {"this_property": ["Choice of a supercell: 3 s on 16 vCPUs (AMD EPYC).", "r²SCAN single point, 13 runs: from 10 s (22 atoms, 432 k-points) to 5.8 min (88 atoms, 108 k-points) on 16 vCPUs (AMD EPYC), summing to 27 min.", "r²SCAN relaxation in a fixed cell, 13 runs (88 atoms, 3×3×3 k-mesh): from 28 s (4 steps) to 3.7 min (9 steps) on 16 vCPUs (AMD EPYC), summing to 25 min.", "Together these used 14 vCPU-hours.", "Its runs, timed or not, include those on the perfect crystal, but not any shared ones behind its elements' energies and its competing phases."]}}